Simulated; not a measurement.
{"formula": "Tm5Co4Ge10", "space_group": "P4/mbm", "property": "electric field gradients and quadrupole couplings", "method": {"name": "r²SCAN", "program": "our DFT code", "known_error": "In our tests on 74 crystals, 83 quadrupole couplings of various elements lay typically 10% from the measured ones, and within 25% four times in five, though small ones can be far off."}, "notes": ["The gradients are for atoms at rest. Vzz is the tensor's principal value of largest size. A coupling is the size of eQVzz/h, for the isotope's tabulated quadrupole moment Q (Stone, IAEA, INDC(NDS)-0833, 2021). A site's number counts its element's sites in the structure's order.", "In our tests on five metals of lanthanides with 4f in the core, each relaxed in both codes, our DFT code's and VASP's gradients at atoms other than the lanthanide and Pt differed by up to a quarter, and small ones and their asymmetries by more.", "Any hyperfine field from the 4f moments of Tm is left out.", "The remaining notes are on the crystal's structure and ground state.", "Tm is calculated as trivalent, with its 4f electrons held in the core, so their moment and levels are left out. Its PAW file is pslibrary's, regenerated with an added f projector that was set by agreement with VASP."], "caution": "Some of these results are doubtful; see the notes after them.", "structure": {"cell": {"a": 12.581, "c": 4.121}, "sites": [["Tm", "2a", 0, 0, 0], ["Tm", "4h", 0.1103, 0.6103, 0.5], ["Tm", "4h", 0.3231, 0.8231, 0.5], ["Co", "8i", 0.0256, 0.2445, 0], ["Ge", "4g", 0.4304, 0.9304, 0], ["Ge", "8i", 0.1549, 0.8001, 0], ["Ge", "8j", 0.0047, 0.1656, 0.5]], "relaxed_in": "r²SCAN", "starting_structure": "a calculated one from the Materials Project"}, "values": {"sites": {"Tm1": {"Vzz_1e21_V_per_m2": null}, "Tm2": {"Vzz_1e21_V_per_m2": null}, "Tm3": {"Vzz_1e21_V_per_m2": null}, "Co": {"Vzz_1e21_V_per_m2": 3.22, "asymmetry": 0.56, "Vzz_axis": "at right angles to c (towards a neighbouring Ge)", "isotope": "59Co", "quadrupole_coupling_size_MHz": 32.7, "highest_NQR_line_MHz": 6.77}, "Ge1": {"Vzz_1e21_V_per_m2": 5.34, "asymmetry": 0.73, "isotope": "73Ge", "quadrupole_coupling_size_MHz": 25.3, "highest_NQR_line_MHz": 4.03}, "Ge2": {"Vzz_1e21_V_per_m2": -11.8, "asymmetry": 0.32, "isotope": "73Ge", "quadrupole_coupling_size_MHz": 56.1, "highest_NQR_line_MHz": 9.27}, "Ge3": {"Vzz_1e21_V_per_m2": 19.4, "asymmetry": 0.26, "isotope": "73Ge", "quadrupole_coupling_size_MHz": 92.2, "highest_NQR_line_MHz": 15.3}}}, "ground_state": {"method": "r²SCAN", "program": "our DFT code", "energy_above_hull_meV_per_atom": 0, "magnetic_order_without_4f_moments": "none"}, "notes_on_the_results": {"notes": ["In 10²¹ V/m², Vzz comes out as +5.7 (asymmetry 0.00) at Tm1, −4.63 (asymmetry 0.42) at Tm2 and +6.2 (asymmetry 0.44) at Tm3. That isn't given as a value, since the 4f electrons are frozen as a round shell, which leaves out their own gradient.", "By Löwdin's projections, Co's d orbitals hold 8.02 electrons, and dxy + dx²−y² − (dxz + dyz)/2 − dz² is +0.08, with z along the axis of Vzz. These counts move charge from anions to cations, so they compare only between sites with like neighbours, and to about 0.03 electron. A positive imbalance makes Vzz more positive, but uneven p orbitals, which aren't counted, often outweigh it.", "At Ge1, Ge2 and Ge3, a coarser mesh of k-points may change the gradient by up to a quarter, or by 0.04 × 10²¹ V/m² where it is small."]}, "run_times": {"this_property": ["Our DFT code, r²SCAN single point with electric field gradients, 2 runs (38 atoms): 57 s (144 k-points) and 69 s (80 k-points) on 16 vCPUs (Intel Xeon).", "Our DFT code, r²SCAN single point (38 atoms, 144 k-points): 90 s on 16 vCPUs (Intel Xeon).", "Together these used 58 vCPU-minutes."]}}